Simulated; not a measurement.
{"formula": "Sr3W2N6", "space_group": "I4/mmm", "property": "surface energy and work function", "of": {"face": "(0 0 1)", "termination": "N, with Sr at 0.17 Å beneath it as cut"}, "method": {"name": "r²SCAN on a slab", "program": "dft", "known_error": "In our r²SCAN tests, work functions were 0.2 eV too low on average and up to 0.7 (37 faces of 16 crystals), and five elements' mean surface energies within 21% of measurement; compounds' are untested."}, "notes": ["The surface stress is rough: in our test on one face of a metal, it went from 0.8 to 1.9 N/m with the mesh and the thickness.", "The cut breaks 12.8 Sr–N (2.65 Å) bonds per nm², for the two new faces together.", "The slab is bare and stoichiometric. A learned potential (PET-OMat) chose its cut and starting positions, from which r²SCAN relaxed it. A reconstruction may have been missed, and no other thickness was tried.", "The values leave out spin–orbit coupling."], "structure": {"cell": {"a": 3.948, "c": 20.959}, "sites": [["Sr", "2a", 0, 0, 0], ["Sr", "4e", 0, 0, 0.1828], ["W", "4e", 0, 0, 0.3955], ["N", "4e", 0, 0, 0.3091], ["N", "8g", 0, 0.5, 0.0861]], "relaxed_in": "r²SCAN", "starting_structure": "a guess, made by putting other elements into another crystal's structure, and relaxing or resizing it with learned potentials", "slab": {"atoms": 11, "thickness_A": 10.5, "surface_cell": {"a": 3.95, "b": 3.95, "gamma": 90.0}}}, "values": {"surface_energy_J_per_m2": 0.58, "work_function_eV": 2.15, "tensile_surface_stress_averaged_over_directions_N_per_m": 0.6, "outer_atoms_move_out_from_slab_middle_A": {"N": -0.01}}, "ground_state": {"method": "r²SCAN", "program": "dft", "energy_above_hull_meV_per_atom": 0, "magnetic_order": "none"}, "notes_on_the_results": {"notes": ["The remaining notes are on the crystal's structure and ground state.", "The crystal's relaxation began in space group Fmm2 with 11 atoms in the primitive cell, and ended within 0.03 Å of the higher symmetry of space group I4/mmm."]}, "run_times": {"this_property": ["The learned potential PET-OMat, first guess at the structure, which DFT may not use (11 atoms): 7 s on 4 vCPUs (AMD EPYC).", "The learned potential PET-OMat, screening and relaxations of candidate slabs, 3 runs (at most 112 atoms): from 87 s (1 face) to 5.7 min (13 faces) on 16 vCPUs (AMD EPYC), summing to 8.9 min.", "r²SCAN relaxation in a fixed cell, 3 runs (cell with vacuum): from 18 s (11 atoms, 100 k-points, 5 steps) to 2.1 min (33 atoms, 40 k-points, 7 steps) on 16 vCPUs (Intel Xeon), summing to 3.9 min.", "r²SCAN single point (11 atoms, 196 k-points, cell with vacuum): 48 s on 4 vCPUs (Intel Xeon).", "r²SCAN single point, 5 runs: from 15 s (11 atoms, 1,372 k-points) to 1.8 min (33 atoms, 70 k-points, cell with vacuum) on 16 vCPUs, summing to 5.2 min.", "r²SCAN single point with band energies (33 atoms, 70 k-points, bands at 26 k-points, cell with vacuum): 55 s on 16 vCPUs (AMD EPYC).", "Together these used 5.1 vCPU-hours.", "These runs were for 3 cuts of its faces together."]}}